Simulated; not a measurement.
{"formula": "BaAl2TeO6", "space_group": "C2/c", "property": "phonon spectrum", "method": {"name": "harmonic phonons by finite displacements in r²SCAN", "program": "The DFT code for the forces and phonopy 4.13 for the interpolation, with our own scripts for the force constants and sums", "known_error": "In our tests of r²SCAN on insulators without moments, the highest optical frequency at Γ, without any longitudinal shift, was typically 1.3% from the measured one (91 crystals) and the entropy at 298 K 1.2% (62), with nine in ten within about 6 and 4%, but one soft polar mode was 30% too low."}, "notes": ["The force constants are from frozen waves at 6 distinct wavevectors, on a superlattice that is at least 11 Å across.", "The LO–TO splitting is from Born charges and ε∞ found by perturbation theory with r²SCAN.", "The optical frequencies at Γ are without the shift of the longitudinal modes.", "The sums over the modes are given whether or not the crystal survives to each temperature, and leave out anharmonicity and thermal expansion.", "An instability between the calculated wavevectors could be missed, as could a weak one to a uniform strain.", "The Debye temperature is that of a Debye spectrum with the same mean frequency, and can lie far from the usual one, which rests on the sound waves.", "The dispersion's lines are in the reciprocal axes of the conventional cell, and run from Γ up to the wave that doubles the primitive cell. A point with * is interpolated, which is least sure for the lowest branches, and can make a real mode imaginary. At ζ = 0 the longitudinal modes have their shift for that direction.", "Wavevectors q are in the reciprocal axes of the conventional cell.", "The values leave out spin–orbit coupling.", "The remaining notes are on the crystal's structure and ground state.", "The gap in r²SCAN is typically 20 to 30% too narrow, by our tests."], "structure": {"cell": {"a": 10.567, "b": 10.021, "c": 5.891, "beta": 106.76}, "sites": [["Ba", "4e", 0, 0.1487, 0.25], ["Al", "8f", 0.2286, 0.0913, 0.809], ["Te", "4e", 0, 0.6423, 0.25], ["O", "8f", 0.1098, 0.3489, 0.1002], ["O", "8f", 0.1168, 0.2276, 0.6886], ["O", "8f", 0.1898, 0.0115, 0.0504]], "relaxed_in": "r²SCAN", "starting_structure": "a calculated one from the Alexandria database"}, "values": {"has_imaginary_modes": false, "highest_frequency_cm-1": 880, "optical_frequencies_at_gamma_cm-1": [41, 52, 60, 93, 105, 112, 133, 146, 149, 156, 156, 162, 173, 179, 201, 207, 227, 230, 256, 256, 269, 285, 292, 296, 297, 303, 317, 352, 370, 381, 383, 399, 409, 424, 439, 442, 452, 462, 484, 493, 508, 519, 522, 558, 564, 715, 717, 731, 732, 745, 773, 780, 789, 800, 838, 840, 846], "highest_longitudinal_frequency_at_gamma_cm-1": 877, "frequencies_at_zone_boundary_cm-1": {"q = (1/2, 1/2, 0)": [29, 44, 62, 76, 89, 90, 96, 108, 118, 133, 141, 147, 149, 159, 163, 169, 182, 184, 218, 221, 243, 248, 265, 268, 284, 287, 290, 309, 315, 318, 363, 367, 371, 384, 392, 418, 429, 434, 450, 462, 474, 482, 498, 499, 523, 524, 558, 569, 718, 728, 732, 733, 774, 776, 795, 798, 832, 835, 848, 860], "q = (1, 0, 0)": [43, 75, 89, 90, 90, 94, 108, 109, 112, 136, 136, 143, 150, 161, 171, 172, 188, 191, 216, 219, 242, 246, 258, 262, 281, 282, 291, 302, 315, 341, 361, 363, 370, 373, 373, 420, 423, 425, 459, 464, 481, 481, 499, 502, 514, 538, 555, 570, 707, 729, 730, 739, 773, 776, 802, 812, 820, 828, 844, 880], "q = (1/2, 1/2, 1/2)": [48, 59, 65, 85, 89, 100, 104, 115, 130, 134, 141, 146, 156, 166, 181, 188, 211, 222, 226, 232, 235, 255, 268, 276, 289, 291, 292, 309, 311, 316, 323, 339, 381, 398, 403, 404, 416, 429, 442, 453, 471, 475, 499, 506, 534, 535, 548, 568, 721, 722, 732, 748, 750, 753, 813, 815, 832, 839, 845, 864], "q = (0, 0, 1/2)": [52, 52, 62, 62, 91, 91, 107, 107, 131, 131, 152, 152, 153, 153, 181, 181, 216, 216, 228, 228, 243, 243, 279, 279, 295, 295, 298, 298, 313, 313, 334, 334, 388, 388, 415, 415, 417, 417, 441, 441, 481, 481, 509, 509, 530, 530, 569, 569, 719, 719, 733, 733, 751, 751, 814, 814, 841, 841, 852, 852], "q = (1, 0, 1/2)": [74, 74, 81, 81, 102, 102, 104, 104, 128, 128, 144, 144, 161, 161, 190, 190, 219, 219, 240, 240, 243, 243, 264, 264, 277, 277, 300, 300, 310, 310, 344, 344, 385, 385, 404, 404, 424, 424, 453, 453, 471, 471, 495, 495, 522, 522, 564, 564, 722, 722, 751, 751, 756, 756, 806, 806, 840, 840, 853, 853]}, "dispersion_cm-1": {"(ζ, 0, 0)": {"ζ = 0": [0, 0, 0, 41, 52, 60, 93, 105, 112, 133, 146, 151, 156, 157, 162, 173, 179, 201, 221, 227, 230, 256, 269, 271, 285, 292, 297, 303, 311, 317, 352, 370, 383, 394, 409, 413, 424, 439, 442, 452, 462, 485, 508, 509, 519, 522, 558, 564, 717, 731, 732, 745, 765, 780, 788, 800, 838, 840, 846, 861], "ζ = 1/2*": [50, 58, 65, 67, 82, 93, 97, 98, 113, 134, 138, 144, 150, 159, 163, 175, 177, 189, 217, 227, 239, 256, 263, 266, 283, 291, 296, 307, 314, 320, 358, 365, 375, 379, 395, 406, 428, 435, 454, 456, 475, 483, 504, 506, 516, 530, 553, 569, 715, 729, 731, 743, 769, 779, 795, 804, 826, 838, 842, 872], "ζ = 1": [43, 75, 89, 90, 90, 94, 108, 109, 112, 136, 136, 143, 150, 161, 171, 172, 188, 191, 216, 219, 242, 246, 258, 262, 281, 282, 291, 302, 315, 341, 361, 363, 370, 373, 373, 420, 423, 425, 459, 464, 481, 481, 499, 502, 514, 538, 555, 570, 707, 729, 730, 739, 773, 776, 802, 812, 820, 828, 844, 880]}, "(0, ζ, 0)": {"ζ = 0": [0, 0, 0, 41, 52, 60, 93, 105, 112, 138, 146, 149, 156, 156, 162, 173, 179, 201, 207, 227, 231, 256, 262, 269, 285, 296, 297, 300, 303, 350, 352, 373, 381, 383, 399, 409, 424, 439, 452, 462, 481, 484, 493, 508, 519, 522, 558, 564, 715, 717, 731, 732, 773, 780, 782, 789, 838, 840, 844, 857], "ζ = 1/2*": [41, 57, 60, 66, 73, 87, 97, 104, 112, 137, 146, 147, 149, 158, 167, 170, 175, 196, 210, 223, 245, 246, 265, 266, 283, 285, 298, 299, 313, 346, 355, 370, 373, 374, 386, 415, 421, 439, 449, 458, 487, 487, 495, 497, 515, 531, 560, 567, 712, 722, 730, 735, 775, 775, 793, 798, 829, 836, 847, 865], "ζ = 1": [43, 75, 89, 90, 90, 94, 108, 109, 112, 136, 136, 143, 150, 161, 171, 172, 188, 191, 216, 219, 242, 246, 258, 262, 281, 282, 291, 302, 315, 341, 361, 363, 370, 373, 373, 420, 423, 425, 459, 464, 481, 481, 499, 502, 514, 538, 555, 570, 707, 729, 730, 739, 773, 776, 802, 812, 820, 828, 844, 880]}, "(0, 0, ζ)": {"ζ = 0": [0, 0, 0, 41, 52, 64, 93, 105, 112, 133, 146, 153, 156, 156, 162, 173, 180, 201, 219, 227, 230, 256, 256, 269, 285, 292, 297, 298, 303, 317, 352, 370, 383, 399, 409, 424, 439, 442, 445, 452, 462, 491, 508, 519, 522, 557, 558, 564, 715, 717, 731, 732, 745, 780, 785, 800, 838, 840, 846, 870], "ζ = 1/4*": [36, 42, 51, 53, 78, 89, 97, 108, 117, 136, 139, 153, 161, 162, 165, 188, 195, 207, 217, 229, 241, 247, 257, 257, 281, 286, 299, 300, 313, 321, 351, 364, 390, 391, 408, 417, 429, 435, 447, 451, 456, 489, 501, 511, 520, 559, 560, 569, 716, 719, 732, 733, 746, 763, 805, 808, 835, 840, 848, 865], "ζ = 1/2": [52, 52, 62, 62, 91, 91, 107, 107, 131, 131, 152, 152, 153, 153, 181, 181, 216, 216, 228, 228, 243, 243, 279, 279, 295, 295, 298, 298, 313, 313, 334, 334, 388, 388, 415, 415, 417, 417, 441, 441, 481, 481, 509, 509, 530, 530, 569, 569, 719, 719, 733, 733, 751, 751, 814, 814, 841, 841, 852, 852]}}, "density_of_states": {"bin_width_cm-1": 50, "percent_of_modes": [1, 9, 9, 9, 8, 9, 6, 6, 7, 7, 5, 3, 0, 0, 7, 4, 8, 2]}, "mean_frequency_cm-1": 385, "mean_frequency_by_element_cm-1": {"Ba": 118, "Al": 459, "Te": 188, "O": 438}, "debye_temperature_of_the_mean_frequency_K": 739, "widest_gap_cm-1": 125, "branch_groups": [{"branches": 48, "range_cm-1": [0, 582], "kinetic_energy_percent": {"O": 56, "Al": 20, "Ba": 12, "Te": 12}}, {"branches": 12, "range_cm-1": [707, 880], "kinetic_energy_percent": {"O": 78, "Al": 21}}], "zero_point_energy_meV_per_atom": 71.7, "vibrational_free_energy_meV_per_atom": {"50 K": 71, "100 K": 70, "200 K": 60, "298 K": 43, "600 K": -43, "1000 K": -212}, "vibrational_entropy_J_per_K_mol_atoms": {"50 K": 1.7, "100 K": 5.4, "200 K": 13.1, "298 K": 19.7, "600 K": 34.2, "1000 K": 46.2}, "isochoric_heat_capacity_J_per_K_mol_atoms": {"50 K": 3.3, "100 K": 7.8, "200 K": 14.5, "298 K": 18.3, "600 K": 22.7, "1000 K": 24.1}, "isochoric_specific_heat_at_298_K_J_per_g_K": 0.442, "mean_on_site_force_constant_N_per_m": {"Ba": 145, "Al": 405, "Te": 439, "O": 234}, "rms_displacement_along_one_axis_at_298_K_Å": {"Ba": 0.088, "Al": 0.076, "Te": 0.08, "O": 0.102}, "rms_displacement_along_one_axis_at_0_K_Å": {"Ba": 0.036, "Al": 0.044, "Te": 0.034, "O": 0.06}, "rms_displacement_by_axis_at_298_K_Å": {"Ba": {"a": 0.099, "b": 0.091, "c": 0.078}, "Al": {"a": 0.076, "b": 0.085, "c": 0.069}, "Te": {"a": 0.087, "b": 0.076, "c": 0.081}, "O": {"a": 0.107, "b": 0.113, "c": 0.09}}}, "ground_state": {"method": "r²SCAN", "program": "dft", "energy_above_hull_meV_per_atom": 96, "magnetic_order": "none"}, "notes_on_the_results": {"notes": ["The zone's boundary is listed only where a wave doubles the cell. The softest mode there has 49% of its kinetic energy on Ba, 22% on O, 19% on Te and 10% on Al. O moves furthest."]}, "run_times": {"this_property": ["r²SCAN single point (20 atoms, 4×4×4 k-mesh): 26 s on 4 vCPUs (Intel Xeon).", "r²SCAN single point, 141 runs: from 4 s (20 atoms, 4×4×4 k-mesh) to 59 s (40 atoms, 32 k-points) on 16 vCPUs, summing to 38 min.", "r²SCAN DFPT permittivity and Born charges with their ground state (20 atoms, 36 k-points, further k-points of its own for the field's response): 12 s on 16 vCPUs (Intel Xeon).", "phonopy, phonon spectrum and thermal properties from given force constants (20 atoms): 5 s on 4 vCPUs (AMD EPYC).", "phonopy, phonon density of states from given force constants (20 atoms): 5 s on 4 vCPUs (Intel Xeon).", "phonopy, phonon dispersion from given force constants (20 atoms): 1 s on 4 vCPUs (AMD EPYC).", "Together these used 10 vCPU-hours."]}}